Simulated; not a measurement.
{"formula": "CsK2PuF6", "space_group": "R3", "property": "relaxed structure and formation energy", "method": {"name": "r²SCAN", "program": "dft", "known_error": "On compounds of Pa to Cm in our tests, with or without rVV10, it missed over 50 measured formation enthalpies by 0.07 to 0.08 eV per atom and 147 volumes by 2.2% on average."}, "notes": ["A learned potential took the relaxation's first steps, and DFT finished it. No distortion of lower symmetry was looked for, except any that an order of spins or orbitals brings, so the crystal may be unstable against one.", "The values with spin–orbit coupling rest on a further run, with no atom moved and the spins started along c. All the others leave it out. With Pa to Cm we haven't tested the coupling's effect on the formation energy against measurement, and it can differ much between functionals and between programs.", "The hull is built from a list of measured and predicted phases of these elements, in the same method. Most of those were relaxed by a learned potential and then loosely by DFT, which in a few left the potential's cell as it was.", "In our tests the cohesive energies of Th to Cm missed by up to 1 eV per atom.", "The density takes Pu's mass number as 244.", "A label such as K1 counts that element's sites, in the structure's order.", "The formation energy is relative to bcc Cs, bcc K, distorted δ-Pu (not its usual form, antiferromagnetic in r²SCAN, unlike the real metal) and F₂ molecules.", "Our list of phases has no other structure of this formula, so none was compared.", "A partly filled 5f shell has several states in r²SCAN, and a calculation can end in one that is up to 0.1 eV per atom above the lowest, with another gap and another ranking of the magnetic orders.", "The moments on plutonium are the spins alone, without the orbital moment, which opposes the spin and is usually as large or larger. The real moments on plutonium, and their order, may be quite different, or they may vanish. With five 5f electrons plutonium's real moment is about 1 μB at most, and with six it is zero, so a larger spin here doesn't mean a larger real moment.", "Plutonium has no stable isotope, so this crystal is radioactive.", "With spin–orbit coupling a gap in r²SCAN is usually too narrow, so it needn't be nearer the real one than the gap without.", "r²SCAN can choose the wrong magnetic order, or give one to a crystal that really has none."], "caution": "Some of these results are doubtful; see the notes after them.", "structure": {"cell": {"a": 6.685, "c": 17.238}, "sites": [["Cs", "3a", 0, 0, 0], ["K", "3a", 0, 0, 0.2179], ["K", "3a", 0, 0, 0.7306], ["Pu", "3a", 0, 0, 0.5183], ["F", "9b", 0.0365, 0.3482, 0.1257], ["F", "9b", 0.0994, 0.7036, 0.274]], "relaxed_in": "r²SCAN", "before_relaxation": {"source": "a calculated one from the Alexandria database", "space_group": "R3", "cell": {"a": 6.755, "c": 17.572}, "sites": [["Cs", "3a", 0, 0, 0], ["K", "3a", 0, 0, 0.2169], ["K", "3a", 0, 0, 0.7288], ["Pu", "3a", 0, 0, 0.5171], ["F", "9b", 0.0424, 0.3539, 0.1228], ["F", "9b", 0.093, 0.6952, 0.2703]]}}, "values": {"formation_energy_eV_per_atom": -3.398, "energy_above_hull_meV_per_atom": 47, "cohesive_energy_eV_per_atom": 4.49, "band_gap_eV": 1.32, "gap_is_direct": true, "least_direct_gap_eV": 1.32, "density_g_per_cm3": 4.25, "volume_Å3_per_atom": 22.24, "magnetic_order": "ferromagnetic", "kind_of_order_is_decided_in_this_method": false, "net_moment_μB_per_formula_unit": 5.0, "formation_energy_with_spin_orbit_eV_per_atom": -3.385, "band_gap_with_spin_orbit_eV": 1.1, "dimensions_of_bonding": 3, "is_polar": true, "nearest_neighbours_Å": {"Pu–F": 2.29, "K–F": 2.57, "Cs–F": 2.89}, "neighbours": {"Cs": "6 F (3 at 2.89 and 3 at 3.10 Å) [CsF₆ octahedron, angles 77 to 108°]", "K1": "6 F (3 at 2.57 and 3 at 2.73 Å)", "K2": "6 F (3 at 2.65 and 3 at 2.72 Å)", "Pu": "6 F (3 at 2.29 and 3 at 2.30 Å) [PuF₆ octahedron, angles 80 to 102°]", "F1": "1 Pu at 2.30 Å, 2 K at 2.65 and 2.73 Å and 1 Cs at 3.10 Å", "F2": "1 Pu at 2.29 Å, 2 K at 2.57 and 2.72 Å and 1 Cs at 2.89 Å"}, "shortest_distances_of_other_pairs_Å": {"K–Pu": 3.66, "Cs–K": 3.76}, "lowest_mixture_of_other_formulas": [{"formula": "Cs2PuF5", "space_group": "Pnma", "share_of_atoms": 0.4, "formation_energy_eV_per_atom": -3.565, "structure_is_from": "Alexandria"}, {"formula": "KF", "space_group": "Fm-3m", "share_of_atoms": 0.3, "formation_energy_eV_per_atom": -2.929, "structure_is_from": "the Materials Project"}, {"formula": "KPuF4", "space_group": "Pnma", "share_of_atoms": 0.3, "formation_energy_eV_per_atom": -3.803, "structure_is_by_analogy": true}], "energy_above_that_mixture_meV_per_atom": 47}, "notes_on_the_results": {"notes": ["The lowest orders that were compared lie within 1 meV per magnetic atom of each other, so in this method the crystal would order only below about 10 K, if at all, unless other pairs of spins couple more strongly.", "The magnetic order is undecided, since the lowest states are too close to rank with confidence.", "A distortion to a lower symmetry strains the crystal by up to 0.7% and shifts atoms by up to 0.07 Å, which is averaged out in the structure that is given. Before that averaging, Pu has 6 F at 2.28 to 2.33 Å.", "The band gap is direct, at Γ. Both edges of the gap belong to the majority spin. The valence bands are as high at the zone-boundary point k = (0, 0, 1.5), to within 0.01 eV. r²SCAN puts the filled 5f levels of plutonium too high and the empty ones too low, so the real gap may be much wider than r²SCAN's, as it was by 1.5 to 2 eV in our tests of three dioxides. Here k is in the reciprocal axes of the conventional cell."]}, "run_times": {"relaxation_and_ground_state": ["The learned potential PET-OMat, first guess at the structure, which DFT may not use (10 atoms): 8 s on 4 vCPUs (AMD EPYC).", "r²SCAN single point, 3 runs (spin-polarised): from 15 s (10 atoms, 4×4×4 k-mesh, light settings) to 24 s (20 atoms, 32 k-points, light settings) on 4 vCPUs (AMD EPYC), summing to 63 s.", "r²SCAN single point, 6 runs (spin-polarised): from 32 s (20 atoms, 32 k-points, light settings) to 8.8 min (20 atoms, 108 k-points) on 16 vCPUs, summing to 13 min.", "r²SCAN relaxation, 3 runs (spin-polarised): from 1.7 min (10 atoms, 98 k-points, 10 steps) to 39 min (20 atoms, 108 k-points, 8 steps) on 16 vCPUs, summing to 47 min.", "r²SCAN single point with band energies, 2 runs (10 atoms, 210 k-points, spin-polarised): 1.9 min (bands at 14 k-points) and 2.4 min (bands at 114 k-points) on 16 vCPUs (Intel Xeon).", "r²SCAN single point with band energies (10 atoms, 3×3×3 k-mesh, bands at 17 k-points, spin-polarised): 1.8 min on 4 vCPUs (Intel Xeon).", "r²SCAN+SOC single point with band energies, 2 runs (10 atoms, 3×3×3 k-mesh): 45 s (bands at 17 k-points) and 2.6 min (with a search for the band edges over many further k-points) on 16 vCPUs (AMD EPYC).", "Together these used 18 vCPU-hours."]}}